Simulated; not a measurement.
{"subject": "Segregation of F as an interstitial to the coincidence interface of B20 CoSi(001) with two sheets of graphene", "series": ["Guests as interstitials at the coincidence interface of B20 CoSi(001) with two sheets of graphene, in which the guest changes", "F as an interstitial at the interfaces of CoSi (B20), in which the other material or the faces that meet changes"], "method": "Plane-wave PAW r²SCAN+rVV10, at a cutoff of 570 eV, with no spin–orbit coupling, zero-point energy or entropy. The periodic cell has 156 sites and one guest for every 0.77 nm² of the interface, 8.7 Å from its images. Its size is fixed, and its second interface, whose atoms are held, is 14.8 Å away across the CoSi. The learned potential PET-MAD proposed forms at the interface from 66 starts. r²SCAN+rVV10 relaxed 15 of those forms, mostly the likeliest to be lowest. The perfect crystal, in a cell of 128 sites, was searched likewise. Throughout, the perfect crystal included, the guest is an added atom. It may prefer another sort of site, which isn't compared here. A guest beside a vacancy wasn't tried, and a large one may lie lower there. Nor was it tried on the sites of the C or inside that, where it may lie lower. Relaxations ran to 0.015 eV/Å, looser than the program's default, on 5 k-points with a Gaussian smearing of 0.25 eV. Each energy is a single point on 34 k-points, at a smearing of 0.15 eV, with a search for lower electronic states, extrapolated to no smearing. In those the program solves a few k-points and interpolates to the rest, which isn't its default, and the search's trials take a coarser mesh. The other cells' meshes are about as dense. The other methods are such single points on r²SCAN+rVV10's lowest structures, scaled to their own volume of CoSi: rev-vdW-DF2 (510 eV, lengths × 1.0103) and RPBE+D4 (510 eV, lengths × 0.9977). Neighbours are an element's atoms up to 1.25 times as far as its nearest. A segregation energy is a form's energy less that of the guest's lowest form in the perfect crystal, so a negative one means that the interface binds it. Whether the guest would dissolve or precipitate isn't tested.", "known_errors": "In our tests on 6 cases at interfaces, twice the area moved the lowest segregation energy by 0.04 eV on average (8% of the mean size, and at most 0.11 eV), and the change in the work of separation by 0.07 eV on average (8% of the mean size, and at most 0.18 eV). Harder searches on other potentials found a form over 0.05 eV lower, in the bulk or at the interface, in none of 20 random cases, and on the faces in 4 of 20. None of those tests had a compound wire or SiO2. An added guest in a conducting compound has many forms. ", "lab_check": "Too few measurements could be compared to pass or fail our segregation energies at interfaces. Against the only one, a loosely measured enthalpy at Al's interface with Al₂O₃, r²SCAN bound the guest too weakly, by 57% of the measured size.", "clean_interface": {"method": "r²SCAN+rVV10", "surface_cells_of_wire_and_partner": [4, 15], "angle_between_their_shortest_lattice_vectors_deg": 15.0, "wire_strain_percent": 0, "partner_principal_strains_percent": [0.8, -3.0], "wire_thickness_A": 14.8, "partner_thickness_A": 6.5, "wire_atoms_in_a_full_layer": 16, "wire_atoms_added_at_the_interface": 0, "wires_outer_layers": [{"atoms": 16, "spacing_from_the_partners_first_layer_A": 3.54}], "pairs_across_the_interface": {"Co-C": {"shortest_A": 3.15}, "Si-C": {"shortest_A": 3.19}}, "work_of_separation_J_m2": 0.43, "work_of_parting_one_layer_within_the_wire_J_m2": 3.85, "doubts": ["Some of these results are doubtful; see the notes after them."], "found_by": "learned potentials' searches over translations and the number of the wire's formula units, with the lowest forms relaxed in r²SCAN+rVV10. The orientation and termination were chosen, and the interface was kept sharp.", "notes_on_the_results": {"doubts": ["It has an electronic state 0.74 eV a cell below the one in which it was relaxed."]}}, "doubts": ["Some of these results are doubtful; see the notes after them."], "in_the_perfect_crystal": [{"form": "interstitial", "r²SCAN+rVV10": {"nearest_site_of_the_clean_cell_A": 1.19, "guest_to_neighbours_A": {"Si": [1.71, 2.0], "Co": [1.88, 1.96]}, "guest_Voronoi_volume_A3": 8.8, "largest_move_of_the_host_A": 0.53, "guest_Bader_charge_e": -0.97, "guest_Hirshfeld_moment_muB": 0.06}, "rev-vdW-DF2": {"guest_Hirshfeld_moment_muB": 0.03}, "RPBE+D4": {"guest_Hirshfeld_moment_muB": 0.03}}], "at_the_interface": [{"form": "interstitial, 0.4 Å from the plane", "such_places_per_nm2": 1.31, "r²SCAN+rVV10": {"nearest_site_of_the_clean_cell_A": 1.51, "guest_to_neighbours_A": {"Si": [1.66], "Co": [2.1]}, "guest_Voronoi_volume_A3": 14.8, "largest_move_of_the_host_A": 0.31, "guest_Bader_charge_e": -0.9, "guest_Hirshfeld_moment_muB": 0.03, "segregation_energy_eV": -5.83}, "rev-vdW-DF2": {"guest_Hirshfeld_moment_muB": 0.01}, "RPBE+D4": {"guest_Hirshfeld_moment_muB": 0.01}}, {"form": "interstitial, 0.4 Å from the plane", "such_places_per_nm2": 1.31, "r²SCAN+rVV10": {"nearest_site_of_the_clean_cell_A": 1.49, "guest_to_neighbours_A": {"Si": [1.65], "Co": [2.15]}, "guest_Voronoi_volume_A3": 14.9, "largest_move_of_the_host_A": 0.38, "guest_Bader_charge_e": -0.9, "guest_Hirshfeld_moment_muB": 0.02, "segregation_energy_eV": -5.82}}, {"form": "interstitial, 0.4 Å from the plane", "such_places_per_nm2": 1.31, "r²SCAN+rVV10": {"nearest_site_of_the_clean_cell_A": 1.52, "guest_to_neighbours_A": {"Si": [1.66], "Co": [2.09]}, "guest_Voronoi_volume_A3": 14.6, "largest_move_of_the_host_A": 0.31, "guest_Bader_charge_e": -0.9, "guest_Hirshfeld_moment_muB": 0.03, "segregation_energy_eV": -5.81}}, {"form": "interstitial, 0.4 Å from the plane", "such_places_per_nm2": 1.31, "r²SCAN+rVV10": {"nearest_site_of_the_clean_cell_A": 1.5, "guest_to_neighbours_A": {"Si": [1.66], "Co": [2.09]}, "guest_Voronoi_volume_A3": 14.8, "largest_move_of_the_host_A": 0.34, "guest_Bader_charge_e": -0.9, "guest_Hirshfeld_moment_muB": 0.03, "segregation_energy_eV": -5.8}}, {"form": "interstitial, 0.3 Å from the plane", "such_places_per_nm2": 1.31, "r²SCAN+rVV10": {"nearest_site_of_the_clean_cell_A": 1.55, "guest_to_neighbours_A": {"Si": [1.67], "Co": [2.03]}, "guest_Voronoi_volume_A3": 14.5, "largest_move_of_the_host_A": 0.31, "guest_Bader_charge_e": -0.89, "guest_Hirshfeld_moment_muB": 0.02, "segregation_energy_eV": -5.32}}, {"form": "interstitial, 0.5 Å from the plane", "such_places_per_nm2": 1.31, "r²SCAN+rVV10": {"nearest_site_of_the_clean_cell_A": 1.8, "guest_to_neighbours_A": {"Si": [1.75], "Co": [2.0]}, "guest_Voronoi_volume_A3": 14.7, "largest_move_of_the_host_A": 0.28, "guest_Bader_charge_e": -0.87, "guest_Hirshfeld_moment_muB": 0.01, "segregation_energy_eV": -5.18}}], "lowest_form": {"segregation_energy_eV": {"r²SCAN+rVV10": -5.83, "rev-vdW-DF2": -5.37, "RPBE+D4": -6.27}, "agreement": "The methods agree on the sign. In r²SCAN+rVV10, rev-vdW-DF2 and RPBE+D4 the interface binds the guest. They span 0.90 eV, or 14% of the largest."}, "cohesion": {"method": "The cell is parted between its two materials by 13 Å of vacuum, with a dipole correction, and relaxed. The change in the work of separation is the guest's energy on the faces less that in its lowest form at the interface (Rice and Wang's measure), so a positive one strengthens it and a negative one embrittles it. This is ideal brittle parting, with no plasticity, and it matters only as far as the guest gathers there. r²SCAN+rVV10 relaxed 5 forms on the faces, all but one from the potential. The two materials stay joined at the cell's second interface.", "lab_check": "This sort missed its lab check, of the sign of a guest's effect on adhesion. With the guest in the lowest form that counted on either face, r²SCAN (in some cases r²SCAN+rVV10) had the right sign in 12 of 13 cases where it lowers a measured adhesion, and in 6 of 11 where it raises one (3 of 11 before we found values on oxides' faces unsound, and stopped counting them). With the guest kept on the wire's face those were 9 of 13 and 9 of 11. Most of the measurements are loose, and a bare face can be far more reactive than a real one.", "doubts": ["Some of these results are doubtful; see the notes after them."], "with_the_guest_on_the_face_of_the_wire": {"form": "added, 1.5 Å beyond the outermost plane of the face of CoSi", "r²SCAN+rVV10": {"guest_to_neighbours_A": {"Si": [1.66]}, "largest_move_of_the_host_A": 0.14, "guest_Bader_charge_e": -0.88, "guest_Hirshfeld_moment_muB": 0.02, "change_in_work_function_eV": 0.13, "segregation_energy_eV": -6.61}, "rev-vdW-DF2": {"guest_Hirshfeld_moment_muB": 0.01}, "RPBE+D4": {"guest_Hirshfeld_moment_muB": 0.01}, "change_in_work_of_separation_eV_per_guest": {"r²SCAN+rVV10": -0.77, "rev-vdW-DF2": -0.88, "RPBE+D4": -1.08}, "at_this_coverage": {"r²SCAN+rVV10": {"J_m2": -0.16, "percent_of_the_clean_work": -37.5}}, "agreement": "The methods agree on the sign. In r²SCAN+rVV10, rev-vdW-DF2 and RPBE+D4 it lowers the work of separation of the interface. They span 0.31 eV, or 29% of the largest.", "on_another_form": "In rev-vdW-DF2 and RPBE+D4 the change is that of another of r²SCAN+rVV10's forms there, which lies lower in those methods."}, "with_the_guest_on_the_face_of_the_other_material": {"form": "added, 2.0 Å beyond the outermost plane of the face of C", "r²SCAN+rVV10": {"guest_to_neighbours_A": {"C": [1.52]}, "largest_move_of_the_host_A": 0.49, "guest_Bader_charge_e": -0.6, "guest_Hirshfeld_moment_muB": 0.01, "change_in_work_function_eV": 1.34, "segregation_energy_eV": -3.26}, "rev-vdW-DF2": {"guest_Hirshfeld_moment_muB": 0.0}, "RPBE+D4": {"guest_Hirshfeld_moment_muB": 0.0}, "change_in_work_of_separation_eV_per_guest": {"r²SCAN+rVV10": 2.57, "rev-vdW-DF2": 2.22, "RPBE+D4": 2.08}, "at_this_coverage": {"r²SCAN+rVV10": {"J_m2": 0.54, "percent_of_the_clean_work": 125.1}}, "agreement": "The methods agree on the sign. In r²SCAN+rVV10, rev-vdW-DF2 and RPBE+D4 it raises the work of this parting, which isn't the easiest. They span 0.49 eV, or 19% of the largest."}, "notes_on_the_results": {"doubts": ["In r²SCAN+rVV10 and RPBE+D4, on the faces, the cell without the guest is magnetic, which may be an artefact."]}}, "structure": {"about": "The lowest form at the interface, relaxed in r²SCAN+rVV10, in Å, from the guest outwards. The interface is normal to z.", "cell": [[8.749, 0.0, 0.0], [0.0, 8.749, 0.0], [1.906, 1.47, 21.306]], "atoms": "F 0.00 0.00 0.00; Si -0.03 -1.00 -1.32; Co 0.81 1.43 -1.32; C -0.81 -0.11 2.28; C 0.17 0.87 2.28; C -0.42 -1.47 2.20; C 1.52 0.47 2.20; Si -1.43 1.45 -1.98; C 0.94 -1.86 2.12; C 1.92 -0.88 2.13; C -2.16 0.28 2.16; C -0.22 2.22 2.17; Co 2.14 -0.82 -2.11; Co -2.24 -0.83 -2.10; Co -0.10 0.08 -3.34; Co 0.83 -3.07 -1.31; C -1.39 -2.44 2.07; C 2.50 1.45 2.08; C -2.56 1.63 2.07; C -1.58 2.61 2.08; Si -0.02 3.53 -1.27; Si -1.40 -2.99 -1.83; Si 2.98 1.41 -1.87; C -3.14 -0.70 2.07; C 0.75 3.20 2.08; C -2.74 -2.05 2.02; C 1.34 -3.21 2.01; Co -3.58 1.35 -1.28; C 3.27 -1.28 2.02; C 2.11 2.80 2.04; Si 0.82 -2.17 -3.41; Si 0.79 2.25 -3.39; C -1.00 -3.80 2.03; C 3.86 1.05 2.03; Si 2.99 -2.96 -1.85; Si -4.40 -0.84 -1.27; Co 2.16 3.57 -2.10; C 0.36 -4.20 2.03; Si 2.15 0.07 -4.19; Co -2.24 3.57 -2.09; C 4.25 -0.30 2.03; Si -2.23 0.06 -4.20; C -3.91 2.03 2.00; Co -3.58 -3.03 -1.25; C -1.97 3.97 2.00; Co -1.33 -2.09 -4.24; C 2.69 -3.61 1.96; C 3.67 -2.63 1.95; Co -1.36 2.30 -4.25; C -3.72 -3.03 1.93; C 3.08 3.78 1.96; Si -3.59 -2.14 -3.36; C 0.67 -0.43 5.32; C 0.28 0.93 5.30; Si -3.60 2.24 -3.38; Co -0.09 -4.28 -3.38; C -0.31 -1.41 5.29; C -1.08 1.32 5.28; Co -4.46 0.09 -3.37; Si -0.04 -0.76 -5.56; C -1.66 -1.01 5.27; Co 3.04 -2.09 -4.25; C -2.06 0.34 5.27; Co 3.03 2.29 -4.24; C 2.03 -0.82 5.31; Co 0.82 1.38 -5.52; C 1.25 1.91 5.29; Si -4.39 3.53 -1.27; C -3.33 4.36 1.94; C 4.44 3.39 1.95; C 0.09 -2.76 5.27; C 2.61 1.51 5.28; C 3.00 0.16 5.29; C -1.48 2.68 5.28; C 2.42 -2.18 5.29; C -2.64 -1.99 5.27; C 0.86 3.26 5.30; C 1.44 -3.15 5.27; C -3.41 0.74 5.26; Co 0.83 -3.00 -5.54; Si 2.15 -4.31 -4.20; Si -2.23 -4.30 -4.19; C -0.50 3.66 5.29; C -0.89 -3.74 5.27; C -2.25 -3.34 5.27; Si -0.04 3.61 -5.57; Si -1.41 1.43 -6.38; Co -3.55 1.38 -5.52; C -2.83 3.07 5.27; Co 2.10 -0.81 -6.42; C -3.81 2.09 5.25; C 3.59 2.49 5.26; C 4.36 -0.24 5.29; Co -2.28 -0.81 -6.42; C 3.77 -2.57 5.28; C 1.84 4.24 5.28; Co -4.47 -4.28 -3.37; Si -4.41 -0.76 -5.57; Si -1.41 -2.95 -6.37; Si 2.97 1.43 -6.38; Co -3.55 -2.99 -5.52; C 3.19 3.84 5.26; C 4.75 -1.59 5.28; C -3.22 4.43 5.28; Si 2.97 -2.95 -6.38; Co 2.10 3.57 -6.43; Co -2.28 3.57 -6.43; Co -0.09 0.11 -7.70; C 4.17 -3.93 5.27; Si -4.41 3.61 -5.57; Si 0.78 -2.13 -7.75; Si 0.78 2.25 -7.74; Co 0.50 -0.58 8.47; Si -0.31 1.62 8.47; Si -3.60 -2.13 -7.75; Co -0.09 -4.27 -7.70; Si 2.14 0.06 -8.55; Si -3.60 2.25 -7.75; Si -2.23 0.06 -8.55; Co -4.47 0.10 -7.70; Si -0.31 -2.76 8.47; Co -1.37 -2.09 -8.60; Co -1.36 2.29 -8.60; Si -1.69 -0.63 9.05; Co 0.50 3.79 8.47; Co 3.01 -2.08 -8.60; Co 3.01 2.29 -8.60; Si 2.68 -0.63 9.06; Si 4.06 1.63 8.48; Co 1.85 1.59 9.28; Co -2.53 1.59 9.29; Co 4.87 -0.56 8.47; Si 4.06 -2.74 8.48; Si 2.14 -4.31 -8.55; Si -2.23 -4.31 -8.55; Co 1.85 -2.79 9.28; Co -4.46 -4.27 -7.70; Si -1.69 3.74 9.06; Si -0.05 -0.77 -9.93; Co 0.83 1.38 -9.88; Co -2.52 -2.78 9.28; Si 2.68 3.74 9.06; Co 0.83 -2.99 -9.88; Co 4.88 3.81 8.48; Si -0.05 3.61 -9.93; Co -3.54 1.38 -9.88; Co -0.38 0.67 10.56; Si 0.50 -1.47 10.56; Si -4.42 -0.77 -9.93; Co -3.54 -2.99 -9.88; Si 0.50 2.91 10.57; Co 3.99 0.68 10.56; Si -4.42 3.61 -9.93; Co -0.38 5.05 10.56; Si 4.88 -1.46 10.57; Si 4.87 2.91 10.57; Co 3.99 5.05 10.56"}, "notes_on_the_results": {"doubts": ["r²SCAN gives CoSi moments here that are probably that functional's error, and which have moved its values at such interfaces by up to about 30%. So the other methods are the better guide.", "In r²SCAN+rVV10, in the perfect crystal, the final single point has forces of up to 0.45 eV/Å, so the form may lie somewhat lower.", "In r²SCAN+rVV10, at the interface, the final single point has forces of up to 0.69 eV/Å, so the form may lie somewhat lower.", "In r²SCAN+rVV10, at the interface, the cell without the guest is magnetic, which may be an artefact."]}, "run_times": ["r²SCAN+rVV10 stresses of the perfect crystal, for its lattice, in the DFT code (8 atoms): 21 s on 16 vCPUs (AMD EPYC).", "relaxations with the learned potential PET-MAD, which propose the guest's sites, 4 runs (128 to 156 atoms): 259 to 467 s each on 16 vCPUs (AMD EPYC, Intel Xeon).", "r²SCAN+rVV10 relaxation, 22 runs (128 to 157 atoms): 263 to 2,474 s each on 8 vCPUs (AMD EPYC, AMD EPYC 9755, Intel Xeon).", "r²SCAN+rVV10 single point, with a search for lower electronic states, in the DFT code, 3 runs (128 to 156 atoms): 901 to 2,419 s each on 16 vCPUs (AMD EPYC, AMD EPYC 9755).", "rev-vdW-DF2 stresses of the perfect crystal, for its lattice, in the DFT code (8 atoms): 12 s on 16 vCPUs (AMD EPYC).", "rev-vdW-DF2 single point, with a search for lower electronic states, in the DFT code, 4 runs (128 to 157 atoms): 375 to 692 s each on 16 vCPUs (AMD EPYC, Intel Xeon).", "RPBE+D4 stresses of the perfect crystal, for its lattice, in the DFT code (8 atoms): 8 s on 16 vCPUs (AMD EPYC).", "RPBE+D4 single point, with a search for lower electronic states, in the DFT code, 4 runs (128 to 157 atoms): 254 to 1,721 s each on 16 vCPUs (Intel Xeon, Intel Xeon 6975P-C).", "r²SCAN+rVV10 single point, with a search for lower electronic states, in the DFT code, 6 runs (157 atoms): 414 to 808 s each on 32 vCPUs (AMD EPYC, Intel Xeon).", "r²SCAN+rVV10 relaxation, 5 runs (156 to 157 atoms): 581 to 3,122 s each on 16 vCPUs (AMD EPYC, Intel Xeon).", "r²SCAN+rVV10 relaxation, 4 runs (156 to 157 atoms): 41 to 69 s each on one H100.", "r²SCAN+rVV10 single point, with a search for lower electronic states, in the DFT code, 4 runs (156 to 157 atoms): 52 to 92 s each on one H100.", "rev-vdW-DF2 single point, with a search for lower electronic states, in the DFT code, 4 runs (156 to 157 atoms): 34 to 46 s each on one H100.", "RPBE+D4 single point, with a search for lower electronic states, in the DFT code, 4 runs (156 to 157 atoms): 30 to 54 s each on one H100."]}